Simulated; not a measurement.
{"formula": "NbFeCoIn", "space_group": "F-43m", "property": "Bader charges", "method": {"name": "r²SCAN, with Bader's analysis of the density", "program": "our DFT code", "known_error": "In our tests on over 100 crystals, our DFT code's and VASP's mean charges of an element differed by 0.01 e in the median, and by about 0.3 e at most, in perchlorates, where our DFT code's match a calculation with all the electrons."}, "notes": ["A Bader charge is not an oxidation state: in a salt it's usually smaller, and in an alloy it also counts how the atoms share the space.", "Our own script averages the atoms' charges, and gives any maximum of the density on a bond between two like atoms of a non-metal or metalloid to those atoms.", "Electrons between the atoms, as in an electride, count as an atom's unless the density has a maximum there.", "The remaining notes are on the crystal's structure and ground state.", "r²SCAN puts the magnetic metals Cr, Fe and Co too low in energy beside many of their compounds, so one that has been made can seem unstable, most of all where that element is among its competing phases.", "r²SCAN can give a metal moments that are too large, or that the real one lacks, and can choose the wrong order."], "caution": "The crystal's structure or ground state is in some doubt; see the notes after the results.", "values": {"mean_charges_e": {"Nb": 0.87, "Fe": -0.38, "Co": -0.49, "In": 0.0}, "mean_basin_volumes_Å3": {"Nb": 14.8, "Fe": 13.9, "Co": 14.0, "In": 16.6}}, "structure": {"cell": {"a": 6.192}, "sites": [["Nb", "4a", 0, 0, 0], ["Fe", "4c", 0.25, 0.25, 0.25], ["Co", "4d", 0.75, 0.75, 0.75], ["In", "4b", 0.5, 0.5, 0.5]], "relaxed_in": "r²SCAN", "starting_structure": "a calculated one from the Open Quantum Materials Database"}, "ground_state": {"method": "r²SCAN", "program": "our DFT code", "energy_above_hull_meV_per_atom": 128, "magnetic_order": "antiferromagnetic"}, "notes_on_the_results": {"notes": ["The remaining notes are on the crystal's structure and ground state.", "In its magnetic order, a distortion strains the crystal by up to 2.0%, which is averaged out in the structure that is given."]}, "run_times": {"this_property": ["Our DFT code, r²SCAN single point with Bader charges (8 atoms, 720 k-points, spin-polarised): 5.0 min on 4 vCPUs (Intel Xeon)."]}}